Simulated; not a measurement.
{"formula": "MnPtHfO6", "space_group": "P4_2nm", "property": "effective masses", "method": {"name": "r²SCAN+U without spin–orbit coupling or phonons, as the bare bands' conductivity masses, averaged over each edge's carriers at 300 K", "program": "The DFT code and BoltzTraP2 26.3.1"}, "notes": ["A carrier's mass is the harmonic mean over directions.", "The distance to the next band is the least at one k-point, among the states within 0.1 eV of the edge.", "The masses are averaged over magnetic domains.", "Spin–orbit coupling on its heavy atoms can change the masses markedly.", "The moments are held in their order, which a real crystal may have lost at 300 K. Another order, even of nearly the same energy, can halve or double a heavy mass.", "These masses can depend strongly on the U, and with the same U two codes differed by a quarter in one of our tests. Real carriers in such a crystal may hop as small polarons, which are left out.", "The remaining notes are on the crystal's structure and ground state.", "In our tests on oxides, the gap in r²SCAN with a U missed measured ones by 0.5 eV on average, and was about as often too wide as too narrow.", "r²SCAN+U can choose the wrong magnetic order, or give one to a crystal that really has none."], "caution": "Some of these results are doubtful; see the notes after them.", "structure": {"cell": {"a": 4.623, "c": 9.202}, "sites": [["Mn", "2a", 0, 0, 0], ["Pt", "2a", 0, 0, 0.3369], ["Hf", "2a", 0, 0, 0.6658], ["O", "4c", 0.1834, 0.1834, 0.1615], ["O", "4c", 0.1935, 0.1935, 0.8425], ["O", "4c", 0.208, 0.208, 0.5011]], "relaxed_in": "r²SCAN+U (U = 1.7 eV on Mn)", "starting_structure": "a calculated one from the Alexandria database"}, "values": {"electron_mass_mₑ": 1.4, "electron_masses_by_direction_mₑ": {"in the ab plane": 1.2, "along c": 2.1}, "electron_density_of_states_mass_mₑ": 1.2, "effective_density_of_conduction_states_at_300_K_per_cm3": 3.5e+19, "distance_to_the_next_conduction_band_of_its_spin_eV": 0.14, "hole_mass_mₑ": 3.4, "hole_masses_by_direction_mₑ": {"in the ab plane": 2.4, "along c": 17}, "hole_density_of_states_mass_mₑ": 3.7, "effective_density_of_valence_states_at_300_K_per_cm3": 1.8e+20, "distance_to_the_next_valence_band_of_its_spin_eV": 0.0}, "ground_state": {"method": "r²SCAN+U", "program": "dft", "energy_above_hull_meV_per_atom": 67, "magnetic_order": "antiferromagnetic"}, "notes_on_the_results": {"notes": ["The gap of these bands, 0.90 eV, is well under HSE06's, 2.11, but HSE06 can overstate the gaps of such compounds, so either may be the nearer.", "The magnetic cell is twice as large as the crystal's primitive cell. That folds the bands, so the next band can be the same one, brought from another wavevector."], "on_the_method": {"known_error": "We have no test on magnets or on bands as narrow as its holes', whose masses depend strongly on the functional and the U, and whose real carriers often hop as small polarons."}}, "run_times": {"this_property": ["r²SCAN+U single point with band energies, 5 runs (36 atoms, 96 k-points, spin-polarised): from 95 s (bands at 53 k-points) to 6.9 min (bands at 320 k-points) on 16 vCPUs (AMD EPYC), summing to 25 min.", "BoltzTraP2, band interpolation and Boltzmann transport (36 atoms, 16 bands, 554 irreducible k-points): 7 s on 4 vCPUs (AMD EPYC).", "Together these used 6.7 vCPU-hours."]}}